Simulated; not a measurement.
{"formula": "CsBr", "space_group": "Pm-3m", "property": "the electronic and static permittivities, Born charges and optical vibrations at Γ", "method": {"name": "the dielectric response, starting from the crystal as relaxed in B3LYP", "program": "our DFT code", "run_in": "B3LYP", "as_run": ["Our DFT code calculated the response to a field and the vibrations at Γ by perturbation theory in B3LYP, for the relaxed crystal."], "by_quantity": ["birefringence: B3LYP, of the electrons alone, at long wavelengths; in size", "refractive index: B3LYP, of the electrons alone, at long wavelengths"], "in_general": "Perturbation theory gives the electronic permittivity and, except in most magnets, the Born charges. Where it can't take the ground state's functional, another stands in. Harmonic vibrations give the ions' part. Against measurements, r²SCAN's electronic permittivity was typically 5% off (HSE06's 2%), at worst 31% high or 66% low, and the top frequency 3%. Across 120 crystals, r²SCAN's static permittivity was typically 4% off below 20, and 21% above. Our DFT code gives the electrons' response and force constants. A repeat uses VASP. Our own scripts take slopes where runs give only forces or Berry phases, impose symmetry and sum rules, find the modes, and apply Gonze and Lee's formulas."}, "notes": ["Our DFT code calculated the response to a field and the vibrations at Γ by perturbation theory in B3LYP, for the relaxed crystal."], "values": {"electronic_permittivity": 2.68, "static_permittivity": 9.9, "refractive_index": 1.636, "birefringence": 0, "lowest_optical_vibration_at_Γ_in_cm⁻¹": 51, "highest_vibration_at_Γ_without_the_longitudinal_shift_in_cm⁻¹": 51, "highest_vibration_at_Γ_with_the_longitudinal_shift_in_cm⁻¹": 98}, "structure": {"cell": {"a": 4.455}, "sites": [["Cs", "1a", 0, 0, 0], ["Br", "1b", 0.5, 0.5, 0.5]], "relaxed_in": "B3LYP", "starting_structure": "a measured one from the Crystallography Open Database"}, "notes_on_the_results": {"notes": ["Electronic permittivity ε∞, with the ions held: 2.68. Well below the gap and above the vibrations, the mean gives a refractive index of 1.636.", "Born charges in e, as means over directions: Cs +1.29, Br −1.29.", "Static permittivity, with the ions free and the cell held: 9.92. The ions' part comes from the vibration at 51 cm⁻¹, whose kinetic energy is 62% Br and 38% Cs.", "Optical vibrations at Γ, without the longitudinal shift, in cm⁻¹: 51* (×3). Those marked * are infrared-active. With the field that a long polar wave brings, the highest frequency in any direction is 98 cm⁻¹."]}, "run_times": {"this_calculation": ["Our DFT code, B3LYP DFPT Γ-point phonons with their ground state (2 atoms, 5×5×5 k-mesh): 26 s on 16 vCPUs (Intel Xeon).", "Our DFT code, B3LYP single point (2 atoms, 32 k-points): 2 s on 16 vCPUs (Intel Xeon).", "Our DFT code, B3LYP DFPT permittivity and Born charges with their ground state, 2 runs (2 atoms): 12 s (108 k-points) and 30 s (32 k-points) on 16 vCPUs (Intel Xeon).", "Together these used 19 vCPU-minutes."]}}